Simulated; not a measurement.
{"material": "amorphous SiO₂/largely crystalline HfO₂ with an oxide layer of 50% Al and 50% Sc", "family": "dipole layers between amorphous silica and largely crystalline hafnia", "design": {"dopant": "Sc", "codopant": "Al", "share": 50}, "added_cations_1e14_per_cm2": {"Al": 3.63, "Sc": 3.63}, "method": "Learned potentials made this structure. NEP89 quenched the two films, and PET-MAD relaxed them, and then, with every mass set to 25 u, melted the middle of the stack at 5000 K, held it at 3200 K for 4.5 ps, cooled it to 1400 K in 9 ps and then to 100 K, and relaxed it. r²SCAN at 500 eV (PAW, Γ point, dipole correction) then relaxed it for up to 12 steps, towards 0.12 eV/Å. Atoms tagged 0 stayed where the potentials put them, and those tagged 2 moved as one body. The undoped stacks' and crystalline oxides' values were calculated beforehand in the DFT code, with the same PAW files. A threshold shift is the vacuum step of a blank, which is the same stack with a layer of HfO₂, less this stack's.", "check_against_measurements": "This method missed its check: for six elements, differences between mean shifts were 0.32 V off, where 0.25 was allowed and predicting no change gives 0.44. That supports a large change's direction, and not its size. The other quantities are unchecked. Measured with Al alone, in other stacks: +40 mV for each 10¹⁴/cm² (Suarez-Segovia et al., IEEE Electron Device Letters), and +0.12 V for 0.56 nm of its oxide (Zheng et al., IEEE Transactions on Electron Devices, 2022). Measured with Sc alone, in other stacks: −0.05 V for a whole film of its oxide, with fixed charge taken out (Adachi et al., ECS Transactions 11(4), 157, 2007).", "limits": "There is no silicon channel, gate metal or fixed charge, and the layer was put at the interface by hand. The potentials have no explicit long-range electrostatics. PET-MAD's energies favour large dipoles more than r²SCAN's do, so it probably exaggerates differences between layers. The slab's free faces can set its gap. The melt's height is fixed by an assumed volume for each oxide, which the added thickness mostly repeats.", "note": "This is one small glass. Its step scatters from glass to glass by 0.6 to 1.2 V, depending on the layer, so only the mean of many is a prediction. A state's shares are as the DFT code divides it among the atoms, and another division would give other shares.", "zero_of_the_shifts": "The blank only adds HfO₂ to HfO₂, which should shift nothing, yet its vacuum step lies 0.26 ± 0.05 V from that of the stack with no layer, for an unknown cause. So the zero of these shifts is unsure by about that much, and those from the blank were mostly more negative than the measured ones. This layer's mean shift is negative from the blank and positive from the stack with no layer, so the calculation doesn't show which way it moves a threshold.", "threshold_shift_of_all_cells_V": {"mean": -0.108, "standard_error": 0.071, "cells": 127, "mean_from_the_stack_with_no_layer": 0.156}, "r2SCAN": {"vacuum_step_hafnia_less_silica_eV": -0.787, "slab_gap_eV": 3.975, "highest_filled_state_shares": {"O": 0.95, "Si": 0.0, "Hf": 0.05, "Sc": 0.0, "Al": 0.0}, "lowest_empty_state_shares": {"O": 0.4, "Si": 0.01, "Hf": 0.47, "Sc": 0.11, "Al": 0.01}, "threshold_shift_V": -0.602, "largest_force_left_eV_per_angstrom": 0.115, "dopants": {"Al": {"effective_coordination_number": 3.8, "oxygen_bond_angstrom": 1.766, "share_of_its_oxygens_on_Si": 0.64, "share_of_its_oxygens_on_Hf": 0.43}, "Sc": {"effective_coordination_number": 5.31, "oxygen_bond_angstrom": 2.108, "share_of_its_oxygens_on_Si": 0.45, "share_of_its_oxygens_on_Hf": 0.8}}, "Si_O_Si_bridges": 39, "oxygens_on_one_Si": 18, "O_O_bonds": 0}, "structure_from_the_learned_potentials": {"cell_angstrom": [10.5, 10.5, 29.0], "elements": "O O O Si O O Si Si O O O O O O Si O O Si Si O O O Si O O Si Si Si Si O O O Si Si O O O O O O O O O Si O Si O O O O O O Si Si Si O Si O Si O Si O O Si O Si Si O O O O O O O Hf O O O Hf O O O Hf O O O O Hf Hf Hf O Hf Hf Hf O Hf Hf O Hf O Hf Hf O O O Hf Hf O O O O O Hf O O O Hf O O O Hf Hf O Hf O Hf Hf O O O O O O O O O Hf O O O O O O O Sc O O O Al O Sc O O Al O O Sc Al O Sc Al O O O", "tags": "00101011101100111000011000001111010101111000110011001100011111110000110021212221121112122211212111211121221221111212221222212111111222112222121211111111111111111111", "positions_angstrom": [[1.993, 1.491, 9.062], [4.124, 2.274, 7.665], [5.597, 9.769, 15.118], [9.264, 4.665, 6.14], [7.951, 1.377, 10.19], [5.684, 2.677, 5.633], [4.95, 9.562, 9.65], [5.014, 4.454, 10.166], [5.856, 1.515, 13.074], [8.797, 4.752, 7.695], [0.677, 6.363, 13.101], [1.02, 5.762, 9.867], [2.145, 7.383, 8.125], [10.11, 0.345, 8.817], [6.942, 8.388, 11.449], [8.379, 7.621, 11.682], [3.777, 3.509, 9.754], [0.971, 0.713, 8.054], [4.201, 2.12, 6.059], [4.209, 0.537, 5.697], [8.827, 8.846, 6.15], [4.92, 4.137, 11.835], [8.606, 0.172, 9.361], [0.707, 1.694, 6.771], [6.186, 9.282, 6.13], [2.077, 8.446, 6.892], [9.853, 7.606, 6.46], [4.667, 9.713, 6.518], [5.311, 0.214, 12.233], [3.167, 0.122, 15.558], [2.05, 4.074, 12.108], [5.768, 7.363, 11.926], [0.854, 7.152, 9.089], [8.697, 2.567, 11.106], [7.365, 2.613, 7.764], [6.456, 4.323, 9.43], [4.688, 10.034, 8.106], [4.045, 10.055, 13.034], [3.89, 8.49, 10.314], [0.453, 8.145, 10.358], [6.387, 8.831, 9.958], [10.065, 7.369, 8.086], [2.804, 2.816, 5.486], [7.881, 3.848, 8.682], [4.923, 0.37, 10.672], [9.944, 5.346, 13.531], [1.689, 9.894, 7.497], [1.978, 3.761, 7.763], [9.894, 1.951, 11.997], [4.616, 2.572, 15.263], [3.549, 8.567, 6.217], [7.71, 10.076, 8.153], [4.031, 9.644, 14.614], [4.337, 7.149, 11.151], [2.926, 2.761, 8.632], [8.186, 3.61, 5.467], [1.425, 3.113, 6.378], [8.797, 9.617, 10.546], [7.176, 5.511, 14.946], [6.505, 6.916, 15.333], [9.719, 8.561, 11.307], [7.559, 3.232, 11.995], [6.663, 9.75, 12.417], [10.196, 9.45, 14.236], [9.304, 6.249, 5.724], [7.235, 2.443, 6.142], [7.643, 9.903, 6.543], [7.726, 0.898, 5.851], [8.99, 3.55, 9.822], [3.317, 6.591, 12.284], [0.268, 4.088, 5.807], [0.856, 7.983, 5.908], [8.294, 4.833, 23.48], [9.486, 8.314, 19.839], [1.75, 3.08, 23.104], [0.565, 9.327, 17.507], [8.292, 1.334, 23.476], [0.278, 10.082, 21.719], [9.665, 8.331, 22.005], [6.805, 1.227, 16.292], [4.549, 6.531, 17.415], [0.276, 3.083, 21.717], [1.053, 4.278, 16.498], [7.694, 10.229, 18.681], [9.711, 3.907, 17.189], [3.001, 10.088, 21.521], [5.061, 9.805, 17.682], [1.75, 10.081, 23.106], [1.751, 6.58, 23.1], [7.001, 6.581, 23.108], [1.384, 6.311, 16.27], [1.338, 0.702, 16.553], [4.417, 8.333, 22.003], [4.727, 4.303, 15.958], [3.045, 8.333, 23.472], [9.612, 10.155, 18.86], [5.247, 6.481, 19.281], [4.832, 8.338, 19.941], [6.997, 3.081, 23.105], [6.76, 7.597, 18.312], [6.283, 3.286, 19.561], [5.571, 8.044, 16.63], [0.602, 1.332, 23.532], [4.415, 4.606, 19.837], [3.045, 4.831, 23.471], [9.664, 1.331, 22.005], [7.281, 0.502, 14.54], [5.853, 8.335, 23.533], [5.526, 3.08, 21.715], [9.773, 4.671, 12.087], [5.17, 1.404, 19.848], [0.468, 8.268, 15.033], [5.919, 10.025, 19.447], [3.003, 6.583, 21.517], [0.082, 4.285, 14.59], [5.529, 6.583, 21.718], [4.412, 1.331, 22.005], [0.604, 4.834, 23.53], [9.544, 4.928, 19.854], [8.252, 10.082, 21.522], [7.0, 10.082, 23.105], [9.662, 4.832, 22.005], [8.295, 8.331, 23.478], [3.179, 3.128, 18.82], [0.604, 8.329, 23.531], [9.865, 3.103, 19.078], [8.572, 6.626, 19.174], [9.953, 1.278, 19.967], [2.871, 1.397, 17.849], [9.483, 6.918, 17.494], [1.272, 3.583, 18.654], [8.251, 6.582, 21.522], [0.279, 6.581, 21.711], [5.852, 4.831, 23.53], [6.865, 5.257, 19.44], [1.339, 2.475, 15.653], [4.416, 4.831, 22.001], [5.851, 1.331, 23.531], [2.998, 3.077, 21.518], [3.043, 1.333, 23.48], [10.084, 1.234, 17.478], [8.248, 3.085, 21.521], [5.162, 3.077, 17.85], [5.531, 10.082, 21.712], [2.192, 6.849, 14.464], [3.396, 5.112, 14.504], [8.584, 5.85, 14.25], [3.056, 4.222, 17.128], [6.14, 3.32, 12.857], [0.457, 0.341, 14.612], [4.716, 1.158, 16.696], [7.024, 4.508, 16.256], [10.34, 9.166, 12.656], [0.319, 7.707, 16.732], [7.87, 2.691, 18.617], [8.596, 2.048, 14.631], [8.138, 2.763, 16.55], [0.861, 5.144, 11.465], [3.698, 8.12, 15.037], [10.484, 2.288, 13.856], [3.439, 4.835, 12.734], [6.115, 4.625, 14.045], [8.642, 9.598, 14.682], [4.549, 5.989, 10.033]]}, "structure_after_r2SCAN": {"cell_angstrom": [10.5, 10.5, 29.0], "elements": "O O O Si O O Si Si O O O O O O Si O O Si Si O O O Si O O Si Si Si Si O O O Si Si O O O O O O O O O Si O Si O O O O O O Si Si Si O Si O Si O Si O O Si O Si Si O O O O O O O Hf O O O Hf O O O Hf O O O O Hf Hf Hf O Hf Hf Hf O Hf Hf O Hf O Hf Hf O O O Hf Hf O O O O O Hf O O O Hf O O O Hf Hf O Hf O Hf Hf O O O O O O O O O Hf O O O O O O O Sc O O O Al O Sc O O Al O O Sc Al O Sc Al O O O", "tags": "00101011101100111000011000001111010101111000110011001100011111110000110021212221121112122211212111211121221221111212221222212111111222112222121211111111111111111111", "positions_angstrom": [[1.993, 1.491, 9.062], [4.124, 2.274, 7.665], [5.685, 9.808, 14.977], [9.264, 4.665, 6.14], [7.95, 1.355, 10.201], [5.684, 2.677, 5.633], [4.98, 9.546, 9.625], [5.029, 4.454, 10.146], [5.922, 1.524, 12.998], [8.797, 4.752, 7.695], [0.716, 6.366, 12.963], [1.034, 5.746, 9.829], [2.145, 7.383, 8.125], [10.11, 0.345, 8.817], [6.98, 8.369, 11.404], [8.414, 7.598, 11.667], [3.779, 3.529, 9.738], [0.971, 0.713, 8.054], [4.201, 2.12, 6.059], [4.209, 0.537, 5.697], [8.827, 8.846, 6.15], [4.942, 4.125, 11.803], [8.608, 0.17, 9.351], [0.707, 1.694, 6.771], [6.186, 9.282, 6.13], [2.077, 8.446, 6.892], [9.853, 7.606, 6.46], [4.667, 9.713, 6.518], [5.39, 0.229, 12.155], [3.26, 0.177, 15.413], [2.076, 4.036, 12.082], [5.79, 7.369, 11.909], [0.854, 7.152, 9.089], [8.723, 2.555, 11.082], [7.365, 2.613, 7.764], [6.47, 4.328, 9.416], [4.688, 10.034, 8.106], [4.112, 10.055, 12.914], [3.908, 8.494, 10.296], [0.481, 8.147, 10.339], [6.397, 8.768, 9.91], [10.065, 7.369, 8.086], [2.804, 2.816, 5.486], [7.881, 3.848, 8.682], [5.005, 0.378, 10.597], [9.996, 5.356, 13.435], [1.689, 9.894, 7.497], [1.978, 3.761, 7.763], [9.943, 1.91, 11.904], [4.705, 2.664, 15.106], [3.549, 8.567, 6.217], [7.71, 10.076, 8.153], [4.117, 9.674, 14.496], [4.373, 7.152, 11.113], [2.926, 2.761, 8.632], [8.186, 3.61, 5.467], [1.425, 3.113, 6.378], [8.776, 9.56, 10.483], [7.245, 5.595, 14.825], [6.618, 7.025, 15.178], [9.733, 8.553, 11.268], [7.598, 3.234, 11.976], [6.737, 9.757, 12.34], [10.278, 9.5, 14.143], [9.304, 6.249, 5.724], [7.235, 2.443, 6.142], [7.643, 9.903, 6.543], [7.726, 0.898, 5.851], [9.002, 3.523, 9.791], [3.337, 6.566, 12.214], [0.268, 4.088, 5.807], [0.856, 7.983, 5.908], [8.319, 4.843, 23.273], [9.542, 8.318, 19.645], [1.775, 3.09, 22.897], [0.654, 9.349, 17.326], [8.316, 1.344, 23.269], [0.303, 10.091, 21.512], [9.69, 8.34, 21.798], [6.887, 1.294, 16.133], [4.67, 6.502, 17.215], [0.301, 3.092, 21.51], [1.146, 4.312, 16.371], [7.774, 10.233, 18.446], [9.798, 3.932, 17.04], [3.026, 10.098, 21.314], [5.149, 9.858, 17.515], [1.775, 10.091, 22.899], [1.776, 6.59, 22.893], [7.026, 6.59, 22.901], [1.461, 6.353, 16.144], [1.44, 0.746, 16.415], [4.441, 8.343, 21.796], [4.8, 4.385, 15.86], [3.07, 8.343, 23.265], [9.682, 10.163, 18.659], [5.316, 6.488, 19.108], [4.876, 8.352, 19.736], [7.022, 3.09, 22.898], [6.819, 7.632, 18.168], [6.367, 3.296, 19.382], [5.639, 8.09, 16.485], [0.626, 1.342, 23.325], [4.485, 4.627, 19.649], [3.07, 4.84, 23.264], [9.689, 1.341, 21.798], [7.392, 0.538, 14.421], [5.878, 8.345, 23.326], [5.551, 3.09, 21.508], [9.835, 4.614, 12.023], [5.268, 1.41, 19.648], [0.577, 8.3, 14.883], [6.014, 10.028, 19.271], [3.028, 6.592, 21.31], [0.147, 4.322, 14.498], [5.554, 6.593, 21.511], [4.437, 1.34, 21.798], [0.628, 4.844, 23.323], [9.604, 4.951, 19.658], [8.277, 10.091, 21.314], [7.024, 10.091, 22.898], [9.687, 4.841, 21.798], [8.32, 8.341, 23.271], [3.245, 3.152, 18.684], [0.628, 8.338, 23.324], [9.938, 3.112, 18.907], [8.636, 6.641, 18.956], [9.964, 1.278, 19.78], [2.961, 1.435, 17.695], [9.504, 6.968, 17.262], [1.346, 3.602, 18.521], [8.276, 6.591, 21.315], [0.304, 6.59, 21.504], [5.877, 4.841, 23.322], [6.93, 5.266, 19.246], [1.449, 2.516, 15.514], [4.44, 4.841, 21.794], [5.875, 1.34, 23.324], [3.022, 3.087, 21.311], [3.068, 1.343, 23.274], [10.188, 1.274, 17.328], [8.273, 3.095, 21.314], [5.235, 3.114, 17.676], [5.556, 10.092, 21.505], [2.247, 6.904, 14.334], [3.418, 5.151, 14.432], [8.653, 5.896, 14.126], [3.122, 4.255, 17.005], [6.176, 3.338, 12.836], [0.553, 0.385, 14.485], [4.806, 1.23, 16.536], [7.111, 4.6, 16.134], [10.37, 9.229, 12.564], [0.392, 7.735, 16.576], [7.944, 2.717, 18.429], [8.707, 2.079, 14.495], [8.22, 2.835, 16.376], [0.915, 5.128, 11.42], [3.77, 8.155, 14.93], [10.612, 2.335, 13.725], [3.464, 4.815, 12.69], [6.174, 4.721, 13.936], [8.744, 9.631, 14.643], [4.598, 5.996, 9.996]]}, "run_times": ["melt and quench of 2 cells with the learned potential PET-MAD, 64 runs (164 atoms): 2,060 to 5,225 s each on 4 vCPUs (AMD EPYC, Intel Xeon).", "r²SCAN relaxation, 128 runs (164 atoms): 98 to 963 s each on 16 vCPUs (AMD EPYC, Intel Xeon).", "HSE06 single point, 4 runs (164 atoms): 377 to 1,376 s each on 16 vCPUs (AMD EPYC, Intel Xeon)."]}